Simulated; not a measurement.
{"formula": "ScSb3Te6", "space_group": "R-3m", "property": "infrared spectrum", "method": {"name": "r²SCAN+rVV10, from the harmonic vibrations at Γ and the Born charges, with the response to a field in r²SCAN", "program": "dft", "known_error": "In our tests of r²SCAN on 200 measured infrared and Raman lines of 41 crystals, half of the frequencies were within 1.6% and nine in ten within 7%, soft ones worst, but no intensity was compared with a measurement."}, "notes": ["By symmetry, the optical modes are 6A1g + 8Eg, seen in Raman spectra alone; 8A2u + 11Eu, seen in infrared spectra alone; and 3A1u + 2A2g, seen in neither.", "The lines are at their harmonic, transverse frequencies. Stability away from Γ wasn't calculated. Intensities are areas, averaged over directions and for a mole of the formula as it's written. A relative one has the largest as 100, and is null where symmetry forbids the line. Brackets give the direction of the field that is absorbed. Only the main shares of the kinetic energy are given. A line with no motion named may still stretch bonds.", "The values leave out spin–orbit coupling.", "The remaining notes are on the crystal's structure and ground state.", "Without spin–orbit coupling, a narrow gap in r²SCAN+rVV10 of a compound of Sb, Te, Hg or Tl can be too wide as well as too narrow."], "structure": {"cell": {"a": 8.486, "c": 31.159}, "sites": [["Sc", "6c", 0, 0, 0.3897], ["Sb", "18h", 0.166, 0.834, 0.9348], ["Te", "3a", 0, 0, 0], ["Te", "6c", 0, 0, 0.2133], ["Te", "9e", 0.5, 0, 0], ["Te", "18h", 0.1575, 0.8425, 0.5524]], "relaxed_in": "r²SCAN+rVV10", "starting_structure": "an ordered model of a disordered alloy, made by putting other elements into a structure from the Materials Project or the Crystallography Open Database and relaxing it with the learned potential PET-OMat"}, "values": {"infrared_active_lines": 19, "strongest_line_cm-1": 79, "its_intensity_km_per_mol": 1231, "total_intensity_km_per_mol": 5026, "highest_polar_longitudinal_frequency_cm-1": 205, "lines": [{"frequency_cm-1": 37, "symmetry": "Eu (⊥ c)", "relative_intensity": 12, "raman_active": false, "kinetic_energy": "Sb 81%, Te 19%"}, {"frequency_cm-1": 43, "symmetry": "A1u", "relative_intensity": null, "raman_active": false, "kinetic_energy": "Sb 58%, Te 42%"}, {"frequency_cm-1": 48, "symmetry": "Eg", "relative_intensity": null, "raman_active": true, "kinetic_energy": "Sb 51%, Te 47%"}, {"frequency_cm-1": 54, "symmetry": "Eu (⊥ c)", "relative_intensity": 10, "raman_active": false, "kinetic_energy": "Te 56%, Sb 40%"}, {"frequency_cm-1": 59, "symmetry": "A2u (∥ c)", "relative_intensity": 0, "raman_active": false, "kinetic_energy": "Te 74%"}, {"frequency_cm-1": 59, "symmetry": "A2g", "relative_intensity": null, "raman_active": false, "kinetic_energy": "Sb 54%, Te 46%"}, {"frequency_cm-1": 63, "symmetry": "Eg", "relative_intensity": null, "raman_active": true, "kinetic_energy": "Sb 59%, Te 41%"}, {"frequency_cm-1": 65, "symmetry": "Eg", "relative_intensity": null, "raman_active": true, "kinetic_energy": "Te 67%, Sb 28%"}, {"frequency_cm-1": 67, "symmetry": "A1g", "relative_intensity": null, "raman_active": true, "kinetic_energy": "Te 59%, Sb 39%"}, {"frequency_cm-1": 70, "symmetry": "Eu (⊥ c)", "relative_intensity": 26, "raman_active": false, "kinetic_energy": "Te 70%, Sb 21%"}, {"frequency_cm-1": 73, "symmetry": "A2u (∥ c)", "relative_intensity": 0, "raman_active": false, "kinetic_energy": "Te 77%, Sb 19%"}, {"frequency_cm-1": 76, "symmetry": "A1g", "relative_intensity": null, "raman_active": true, "kinetic_energy": "Te 83%"}, {"frequency_cm-1": 79, "symmetry": "Eu (⊥ c)", "relative_intensity": 100, "raman_active": false, "kinetic_energy": "Te 73%, Sb 26%", "motion": "stretches Sb–Te"}, {"frequency_cm-1": 86, "symmetry": "A1g", "relative_intensity": null, "raman_active": true, "kinetic_energy": "Te 75%, Sb 16%"}, {"frequency_cm-1": 87, "symmetry": "Eg", "relative_intensity": null, "raman_active": true, "kinetic_energy": "Te 79%, Sb 18%"}, {"frequency_cm-1": 88, "symmetry": "Eu (⊥ c)", "relative_intensity": 47, "raman_active": false, "kinetic_energy": "Te 81%, Sb 19%", "motion": "stretches Sb–Te"}, {"frequency_cm-1": 94, "symmetry": "Eu (⊥ c)", "relative_intensity": 11, "raman_active": false, "kinetic_energy": "Te 96%"}, {"frequency_cm-1": 95, "symmetry": "A1u", "relative_intensity": null, "raman_active": false, "kinetic_energy": "Te 72%, Sb 28%", "motion": "stretches Sb–Te"}, {"frequency_cm-1": 101, "symmetry": "A2u (∥ c)", "relative_intensity": 3, "raman_active": false, "kinetic_energy": "Te 81%, Sb 17%", "motion": "stretches Sb–Te"}, {"frequency_cm-1": 104, "symmetry": "Eu (⊥ c)", "relative_intensity": 6, "raman_active": false, "kinetic_energy": "Te 98%"}, {"frequency_cm-1": 105, "symmetry": "Eu (⊥ c)", "relative_intensity": 6, "raman_active": false, "kinetic_energy": "Te 94%", "motion": "stretches Sb–Te"}, {"frequency_cm-1": 105, "symmetry": "Eg", "relative_intensity": null, "raman_active": true, "kinetic_energy": "Te 59%, Sb 40%", "motion": "stretches Sb–Te"}, {"frequency_cm-1": 108, "symmetry": "A1u", "relative_intensity": null, "raman_active": false, "kinetic_energy": "Te 86%", "motion": "stretches Sb–Te"}, {"frequency_cm-1": 109, "symmetry": "A2u (∥ c)", "relative_intensity": 7, "raman_active": false, "kinetic_energy": "Te 95%", "motion": "stretches Sb–Te"}, {"frequency_cm-1": 112, "symmetry": "A2g", "relative_intensity": null, "raman_active": false, "kinetic_energy": "Te 54%, Sb 46%", "motion": "stretches Sb–Te"}, {"frequency_cm-1": 112, "symmetry": "Eu (⊥ c)", "relative_intensity": 57, "raman_active": false, "kinetic_energy": "Te 86%", "motion": "stretches Sb–Te"}, {"frequency_cm-1": 123, "symmetry": "Eg", "relative_intensity": null, "raman_active": true, "kinetic_energy": "Te 61%, Sb 39%", "motion": "stretches Sb–Te"}, {"frequency_cm-1": 124, "symmetry": "A2u (∥ c)", "relative_intensity": 1, "raman_active": false, "kinetic_energy": "Te 99%"}, {"frequency_cm-1": 126, "symmetry": "A2u (∥ c)", "relative_intensity": 0, "raman_active": false, "kinetic_energy": "Sb 49%, Te 45%", "motion": "stretches Sb–Te"}, {"frequency_cm-1": 136, "symmetry": "Eu (⊥ c)", "relative_intensity": 68, "raman_active": false, "kinetic_energy": "Sb 48%, Te 45%", "motion": "stretches Sb–Te"}, {"frequency_cm-1": 138, "symmetry": "A1g", "relative_intensity": null, "raman_active": true, "kinetic_energy": "Sb 52%, Te 35%", "motion": "stretches Sb–Te"}, {"frequency_cm-1": 142, "symmetry": "Eg", "relative_intensity": null, "raman_active": true, "kinetic_energy": "Sb 45%, Te 38%, Sc 17%", "motion": "stretches Sb–Te"}, {"frequency_cm-1": 151, "symmetry": "A2u (∥ c)", "relative_intensity": 7, "raman_active": false, "kinetic_energy": "Sb 54%, Te 42%", "motion": "stretches Sb–Te"}, {"frequency_cm-1": 167, "symmetry": "A1g", "relative_intensity": null, "raman_active": true, "kinetic_energy": "Sb 64%, Te 33%", "motion": "stretches Sb–Te"}, {"frequency_cm-1": 183, "symmetry": "Eu (⊥ c)", "relative_intensity": 38, "raman_active": false, "kinetic_energy": "Sc 76%, Te 17%", "motion": "stretches Sc–Te"}, {"frequency_cm-1": 202, "symmetry": "A2u (∥ c)", "relative_intensity": 8, "raman_active": false, "kinetic_energy": "Sc 66%, Te 22%", "motion": "stretches Sc–Te"}, {"frequency_cm-1": 203, "symmetry": "Eg", "relative_intensity": null, "raman_active": true, "kinetic_energy": "Sc 72%, Sb 19%", "motion": "stretches Sc–Te"}, {"frequency_cm-1": 215, "symmetry": "A1g", "relative_intensity": null, "raman_active": true, "kinetic_energy": "Sc 68%, Sb 17%, Te 15%", "motion": "stretches Sc–Te"}]}, "ground_state": {"method": "r²SCAN+rVV10", "program": "dft", "energy_above_hull_meV_per_atom": 8, "magnetic_order": "none"}, "notes_on_the_results": {"notes": ["The Born charges, as means over directions and each element's atoms, are 2.49 for Sc, 5.70 for Sb and −3.27 for Te."]}, "run_times": {"this_property": ["r²SCAN+rVV10 finite-difference Γ-point phonons with their ground state (20 atoms, 108 k-points): 7.7 min on 16 vCPUs (AMD EPYC).", "r²SCAN DFPT permittivity and Born charges with their ground state (20 atoms, 108 k-points, 256-point k-mesh for the density and further k-points of its own for the field's response): 7.1 min on 16 vCPUs (AMD EPYC).", "Together these used 4.0 vCPU-hours."]}}